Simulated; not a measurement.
{"formula": "BaPt2S3", "space_group": "P4_12_12", "property": "point defect", "of": {"defect": "La on Ba's site"}, "method": {"name": "DD-RSH-CAM supercell at one k-point, with the atoms held where r²SCAN left them after a search in PBEsol, and corrected for its size", "program": "VASP 6.6.1, with our DFT code for the band gap and the permittivities, and pydefect 0.10.1 for the correction", "known_error": "Seventeen donors' levels were 0.19 eV from measured ones on average, but the six deeper than 0.1 eV were 0.4 off and the worst 1.7."}, "notes": ["Charges from +1 to −1 were calculated, in a supercell of 48 atoms whose images lie 9.6 Å apart. There, at one mean-value k-point, away from Γ, VASP relaxed eleven defect structures with PBEsol, and then, with r²SCAN, the best at each charge that the defect held. A relaxation stops, often at its first step in the second functional, once it is predicted to gain under 4 meV more in the first or 8 meV in the second, and that gain is counted. One that runs out of steps may have up to 50 meV left. The size correction (after Kumagai and Oba) uses a static permittivity of 13.5 to 17.0 by axis.", "Only the nearest neighbours are listed, so longer bonds may be left out.", "A shallow level's depth isn't the hybrid's own, since the model takes its mass and permittivity from the study in r²SCAN.", "The remaining notes are on the crystal's structure and ground state.", "The gap in r²SCAN is typically 20 to 30% too narrow, by our tests."], "caution": "Some of these results are doubtful; see the notes after them.", "structure": {"cell": {"a": 6.815, "c": 12.387}, "sites": [["Ba", "4a", 0.1768, 0.1768, 0], ["Pt", "8b", 0.0062, 0.25, 0.3749], ["S", "4a", 0.7444, 0.7444, 0], ["S", "8b", 0.165, 0.256, 0.7461]], "relaxed_in": "r²SCAN", "starting_structure": "a measured one from the Crystallography Open Database"}, "values": {"host_band_gap_eV": 2.49, "stable_charges": [1, 0], "transition_levels": [{"charges": "+1/0", "above_valence_band_eV": 2.44, "below_conduction_band_eV": 0.05, "kind": "shallow donor"}]}, "ground_state": {"method": "r²SCAN", "program": "our DFT code", "energy_above_hull_meV_per_atom": 0, "magnetic_order": "none"}, "notes_on_the_results": {"notes": ["VASP then ran DD-RSH-CAM on two of the defect's structures and on the perfect cell, with the atoms held. Those are the states that were stable in r²SCAN or might become so, with any other spin that lay lowest in PBEsol but that neither of the two could hold, and the hybrid hasn't tested any other charge. The valence-band top is the perfect cell's highest level, moved by r²SCAN's step from its k-point to the true top, and the gap of 2.5 eV is DD-RSH-CAM's by our DFT code. These values leave out spin–orbit coupling, which narrows the ground state's gap by 0.02 eV. DD-RSH-CAM's share of exact exchange falls from 100% at short range to 13% at long range, which is the inverse of the crystal's electronic permittivity, and is half way between at 0.4 Å. Where a band edge is made of d levels whose shell isn't full, DD-RSH-CAM's gap can be far too wide: by 1 to 3 eV in the monoxides from MnO to NiO (Liu et al., 2020, J. Phys.: Condens. Matter 32, 015502). In our tests it is 0.7 eV too wide in TiO₂, whose shell is empty, and in LiCoO₂, whose cobalt has no moment, it is 6.5 eV where HSE06 gives 4.2.", "As the Fermi level rises through the gap, the defect's charge goes from +1 to 0. (+1/0) is shallow: no deeper state of its electron was found, and a hydrogen-like model with a calculated band mass of 0.97 free-electron masses binds it by roughly 0.053 eV. No negative state was found to be stable in the gap.", "Counting from the valence-band top, the study from r²SCAN's energies, in HSE06's gap of 2.1 eV, has (+1/0) shallow, about 0.053 eV from the conduction-band bottom by a hydrogen-like model.", "At a charge of +1, it has 6 S at 3.05 to 3.23 Å and 2 Pt at 3.42 to 3.45 Å, where Ba had 6 S at 3.19 to 3.52 Å and 2 Pt at 3.52 Å.", "In DD-RSH-CAM some of the charge is in a band at a charge of 0, so that state is left out.", "Where La has a partly filled d or f shell, its levels are less sure, since its structures and spins come from semilocal functionals, and a hybrid too can misplace such a shell. This method can miss carriers that trap themselves on low-spin Co in its oxides, so it may miss one on Pt here, and a shallow level may in truth be deep. At a charge of −1 the extra electrons spread widely from each of the search's usual starting structures that settled in PBEsol, whose conduction band lies too low. So four distorted starting structures were relaxed again at a k-point where that band lies 0.19 eV higher. None gave a settled structure with those electrons localised in the gap. A DX centre isn't ruled out.", "These further numbers aren't settled. A state at a charge of 0 isn't counted, since some of the charge is in a band. If it is counted, then by DD-RSH-CAM's own states, at +1 and 0, (+1/0) lies 0.33 eV below the conduction-band bottom. The energy of so spread an electron depends on the cell. At its one k-point, the perfect crystal's lowest empty level lies 0.15 eV above the conduction-band bottom, and the electron gains up to 0.23 eV by exchange with itself.", "Another form of this crystal is 4 meV per atom lower, so this one may be unstable to a distortion that this supercell can't hold."]}, "run_times": {"this_property": ["Our DFT code, r²SCAN DFPT permittivity and Born charges with their ground state (24 atoms, 36 k-points, further k-points of its own for the field's response): 2.9 min on 16 vCPUs (Intel Xeon).", "Our DFT code, RPA@r²SCAN dielectric matrix at one q-point with its ground state (24 atoms, 2 k-points, 2,400 empty bands, 100 eV screening cutoff): 2.2 min on 16 vCPUs (AMD EPYC).", "Our DFT code, DD-RSH-CAM single point (24 atoms, 32 k-points): 2.4 min on 32 vCPUs (AMD EPYC).", "Our DFT code, DD-RSH-CAM's screened stand-in single point with band energies (24 atoms, 32 k-points, bands at 3 k-points): 3.5 min on 32 vCPUs (AMD EPYC).", "Our DFT code, r²SCAN single point (24 atoms, 16 k-points): 16 s on 4 vCPUs (AMD EPYC).", "Our DFT code, HSE06 single point with band energies (24 atoms, 32 k-points, bands at 3 k-points): 3.0 min on 32 vCPUs (AMD EPYC).", "Our DFT code, r²SCAN single point with band energies (24 atoms, 75 k-points, bands at 4 k-points): 16 s on 16 vCPUs (AMD EPYC).", "Our DFT code, r²SCAN DFPT Γ-point phonons, permittivity and Born charges with their ground state (24 atoms, 36 k-points, further k-points of its own for the field's response): 3.7 min on 16 vCPUs (AMD EPYC).", "pydefect, finite-size charge corrections, 10 runs: 3 s each on 4 vCPUs (AMD EPYC), summing to 30 s.", "Its runs, timed or not, include those on the perfect crystal, and the semilocal search for the defect's structures."]}}